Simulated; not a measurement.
{"series": "Binding of CO₃²⁻, to give M(II) with 1 × carbonate, at a net charge of 0", "what_changes": "the element M", "about": "These values are gathered from the members' own records, and the series may have further members that aren't given here. A pair of members is compared in the methods that have both. The methods disagree on it if two put it in opposite orders, each by more than any stated margin, and it's otherwise too close to tell if one is within that margin. Signs are counted likewise. A percentage is null where the mean size is within the margin. Agreement between methods doesn't show that they're right.", "quantities": [{"quantity": "log₁₀ K of binding, with 12 outer waters", "methods_and_checks": ["Single points in def2-TZVPD and SMD water, with any CCSD(T) in a local approximation (DLPNO) and near its basis limit, on B3LYP-D4's structures and vibrations of the lowest forms that a learned potential proposed, at 25 °C. Any CCSD(T) has ωB97M-V's outer waters. All methods share their arrangements, which scatter by about 6 kJ/mol a solute, so small differences between members may be chance. Against 553 binding constants that were measured, or follow from measured constants, ωB97M-V's values with 12 outer waters were 2.5 powers of ten off on average (50% of their mean size), with a mean error of +1.8. The other methods' average misses were: PBE0-D3(BJ) 3.3, r²SCAN-D4 2.9, CCSD(T) 2.5 (on 131). Between like-charged cases that differ only in the ion or the ligand, the 2741 changes were off by 67% of their measured mean size, and 92% of the 1754 of a power of ten or more had the right sign. Within one oxidation state, the 2708 changes were off by 67% of their measured mean size, and 92% of the 1736 of a power of ten or more had the right sign. The check of ωB97M-V, whose marks were 2 powers of ten, 50% and 85%, was missed."], "members": [{"member": "Co", "note": "[Co(H₂O)₆]²⁺ + CO₃²⁻ ⇌ [Co(CO₃)(H₂O)₄] + 2 H₂O.", "ωB97M-V": 8.3, "PBE0-D3(BJ)": 9.7, "r²SCAN-D4": 9.2}, {"member": "Ni", "note": "[Ni(H₂O)₆]²⁺ + CO₃²⁻ ⇌ [Ni(CO₃)(H₂O)₄] + 2 H₂O.", "ωB97M-V": 8.6, "PBE0-D3(BJ)": 10.1, "r²SCAN-D4": 9.7}, {"member": "Cu", "note": "[Cu(H₂O)₆]²⁺ + CO₃²⁻ ⇌ [Cu(CO₃)(H₂O)₄] + 2 H₂O.", "ωB97M-V": 10.9, "PBE0-D3(BJ)": 12.7, "r²SCAN-D4": 13.0}, {"member": "Zn", "note": "[Zn(H₂O)₆]²⁺ + CO₃²⁻ ⇌ [Zn(HCO₃)(OH)(H₂O)₄] + H₂O.", "ωB97M-V": 5.2, "PBE0-D3(BJ)": 5.7, "r²SCAN-D4": 5.8}], "agreement": {"margin": 0.5, "all methods": {"on_each_member's_sign": {"agree": 4, "disagree": 0}, "on_each_pair's_order": {"agree": 5, "disagree": 0, "too_close_to_tell": 1}}, "PBE0-D3(BJ) against ωB97M-V": {"on_each_member's_sign": {"agree": 4, "disagree": 0}, "on_each_pair's_order": {"agree": 5, "disagree": 0, "too_close_to_tell": 1}, "mean_difference": 1.3, "mean_absolute_difference_as_percent_of_the_mean_size": 15.8, "mean_absolute_difference_in_changes_between_members_as_percent_of_their_mean_size": 23.0}, "r²SCAN-D4 against ωB97M-V": {"on_each_member's_sign": {"agree": 4, "disagree": 0}, "on_each_pair's_order": {"agree": 5, "disagree": 0, "too_close_to_tell": 1}, "mean_difference": 1.17, "mean_absolute_difference_as_percent_of_the_mean_size": 14.2, "mean_absolute_difference_in_changes_between_members_as_percent_of_their_mean_size": 27.0}}}, {"quantity": "log₁₀ K of binding, with no outer waters", "methods_and_checks": ["Single points in def2-TZVPD and SMD water, with any CCSD(T) in a local approximation (DLPNO) and near its basis limit, on B3LYP-D4's structures and vibrations of the lowest forms that a learned potential proposed, at 25 °C. Each species' form was chosen by ωB97M-V, allowing for outer waters, and so needn't be its lowest without them, or in another method. Against 553 binding constants that were measured, or follow from measured constants, ωB97M-V's values with no outer waters were 9.3 powers of ten off on average (185% of their mean size), with a mean error of +9.3. The other methods' average misses were: PBE0-D3(BJ) 10.0, r²SCAN-D4 10.1, LC-ωPBE-D3(BJ) 10.4, CCSD(T) 9.1 (on 188). Between like-charged cases that differ only in the ion or the ligand, the 2741 changes were off by 121% of their measured mean size, and 93% of the 1754 of a power of ten or more had the right sign. Within one oxidation state, the 2708 changes were off by 120% of their measured mean size, and 93% of the 1736 of a power of ten or more had the right sign. The check of ωB97M-V, whose marks were 2 powers of ten, 50% and 85%, was missed."], "members": [{"member": "Co", "note": "[Co(H₂O)₆]²⁺ + CO₃²⁻ ⇌ [Co(CO₃)(H₂O)₄] + 2 H₂O.", "ωB97M-V": 16.4, "PBE0-D3(BJ)": 16.7, "r²SCAN-D4": 17.9, "LC-ωPBE-D3(BJ)": 16.8}, {"member": "Ni", "note": "[Ni(H₂O)₆]²⁺ + CO₃²⁻ ⇌ [Ni(CO₃)(H₂O)₄] + 2 H₂O.", "ωB97M-V": 17.5, "PBE0-D3(BJ)": 17.7, "r²SCAN-D4": 19.1, "LC-ωPBE-D3(BJ)": 17.8}, {"member": "Cu", "note": "[Cu(H₂O)₆]²⁺ + CO₃²⁻ ⇌ [Cu(CO₃)(H₂O)₄] + 2 H₂O.", "ωB97M-V": 22.4, "PBE0-D3(BJ)": 23.4, "r²SCAN-D4": 26.5, "LC-ωPBE-D3(BJ)": 23.6}, {"member": "Zn", "note": "[Zn(H₂O)₆]²⁺ + CO₃²⁻ ⇌ [Zn(HCO₃)(OH)(H₂O)₃] + 2 H₂O.", "ωB97M-V": 15.1, "PBE0-D3(BJ)": 16.0, "r²SCAN-D4": 16.1, "LC-ωPBE-D3(BJ)": 15.5, "CCSD(T)": 17.9}], "agreement": {"margin": 0.5, "all methods": {"on_each_member's_sign": {"agree": 4, "disagree": 0}, "on_each_pair's_order": {"agree": 6, "disagree": 0}}, "PBE0-D3(BJ) against ωB97M-V": {"on_each_member's_sign": {"agree": 4, "disagree": 0}, "on_each_pair's_order": {"agree": 6, "disagree": 0}, "mean_difference": 0.6, "mean_absolute_difference_as_percent_of_the_mean_size": 3.4, "mean_absolute_difference_in_changes_between_members_as_percent_of_their_mean_size": 13.0}, "r²SCAN-D4 against ωB97M-V": {"on_each_member's_sign": {"agree": 4, "disagree": 0}, "on_each_pair's_order": {"agree": 6, "disagree": 0}, "mean_difference": 2.05, "mean_absolute_difference_as_percent_of_the_mean_size": 11.5, "mean_absolute_difference_in_changes_between_members_as_percent_of_their_mean_size": 40.9}, "LC-ωPBE-D3(BJ) against ωB97M-V": {"on_each_member's_sign": {"agree": 4, "disagree": 0}, "on_each_pair's_order": {"agree": 6, "disagree": 0}, "mean_difference": 0.575, "mean_absolute_difference_as_percent_of_the_mean_size": 3.2, "mean_absolute_difference_in_changes_between_members_as_percent_of_their_mean_size": 11.7}}}, {"quantity": "the product's shortest bond from the centre to that ligand, in Å", "methods_and_checks": ["B3LYP-D4 in C-PCM water, with no outer waters. Each species' form was chosen by ωB97M-V, allowing for outer waters, and so needn't be its lowest without them, or in another method."], "members": [{"member": "Co", "note": "In [Co(CO₃)(H₂O)₄].", "B3LYP-D4": 2.088}, {"member": "Ni", "note": "In [Ni(CO₃)(H₂O)₄].", "B3LYP-D4": 2.057}, {"member": "Cu", "note": "In [Cu(CO₃)(H₂O)₄].", "B3LYP-D4": 1.994}, {"member": "Zn", "note": "In [Zn(HCO₃)(OH)(H₂O)₃].", "B3LYP-D4": 2.025}]}]}